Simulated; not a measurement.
{"formula": "Sr2MnMoO6", "space_group": "C2/c", "property": "relaxed structure and formation energy", "method": {"name": "r²SCAN+U (U = 1.7 eV on Mn and 2.7 eV on Mo)", "program": "dft", "known_error": "On oxides and halides with a U in our tests, it missed measured formation enthalpies by 0.03 eV per atom and volumes by 1% on average. Its competing phases and elements may have used any of our builds. Put on one zero, their energies agreed within 0.13 meV per atom in nine of ten, but about one magnetic run in fifty ended in another state."}, "notes": ["A learned potential took the relaxation's first steps, and DFT finished it. No distortion of lower symmetry was looked for, except any that an order of spins or orbitals brings, so the crystal may be unstable against one.", "The hull is built from a list of measured and predicted phases of these elements, in the same method. Most of those were relaxed by a learned potential and then loosely by DFT, which in a few left the potential's cell as it was.", "The energies of the metals with a U, and of O₂, F₂ and Cl₂, each have a shift that is fitted to measured formation enthalpies.", "A label such as Sr1 counts that element's sites, in the structure's order.", "The formation energy is relative to fcc Sr (ferromagnetic in r²SCAN, unlike the real metal; the moments lower that metal by about 8 meV per Sr atom), Mn's fitted energy, Mo's fitted energy and O₂'s fitted energy.", "Its gap is called direct or indirect in the zone of the magnetic cell, which is twice as large as the crystal's primitive cell and folds its bands.", "In our tests on oxides of divalent Mn or Ni, the gap in r²SCAN with a U was mostly too narrow, by up to 1.8 eV.", "r²SCAN+U can choose the wrong magnetic order, or give one to a crystal that really has none."], "caution": "Some of these results are doubtful; see the notes after them.", "values": {"formation_energy_eV_per_atom": -2.647, "energy_above_hull_meV_per_atom": 0, "band_gap_eV": 0.82, "gap_is_direct": false, "least_direct_gap_eV": 1.19, "density_g_per_cm3": 5.47, "volume_Å3_per_atom": 12.82, "magnetic_order": "antiferromagnetic", "kind_of_order_is_decided_in_this_method": true, "net_moment_μB_per_formula_unit": 0.0, "dimensions_of_bonding": 3, "is_polar": false, "nearest_neighbours_Å": {"Mo–O": 1.92, "Mn–O": 2.14, "Sr–O": 2.51}, "neighbours": {"Sr1": "12 O (4 at 2.51 to 2.53 and 8 at 2.90 to 3.15 Å) [distorted SrO₁₂ cuboctahedron]", "Sr2": "10 O at 2.65 to 3.03 Å [2 more O at 3.28 Å]", "Mn": "6 O at 2.14 Å [MnO₆ octahedron]", "Mo": "6 O at 1.92 Å [MoO₆ octahedron]", "O1": "1 Mo at 1.92 Å, 1 Mn at 2.14 Å (Mo–O–Mn 157°) and 3 Sr (1 at 2.51, 1 at 2.74 and 1 at 2.90 Å)", "O2": "1 Mo at 1.92 Å, 1 Mn at 2.14 Å (Mo–O–Mn 160°) and 4 Sr (2 at 2.53 to 2.67 and 2 at 3.03 to 3.15 Å)", "O3": "1 Mo at 1.92 Å, 1 Mn at 2.14 Å (Mo–O–Mn 167°) and 4 Sr at 2.65 to 3.01 Å"}, "shortest_distances_of_other_pairs_Å": {"Sr–Mo": 3.42, "Sr–Mn": 3.42, "Sr–Sr": 3.98, "Mn–Mo": 3.98}, "lowest_mixture_of_other_formulas": [{"formula": "Sr2Mn2O5", "space_group": "Pbam", "share_of_atoms": 0.45, "formation_energy_eV_per_atom": -2.611, "structure_is_from": "the Materials Project"}, {"formula": "SrMoO4", "space_group": "I4_1/a", "share_of_atoms": 0.3, "formation_energy_eV_per_atom": -2.678, "structure_is_from": "the Materials Project"}, {"formula": "SrMoO3", "space_group": "P-1", "share_of_atoms": 0.25, "formation_energy_eV_per_atom": -2.637, "structure_is_from": "the Materials Project"}], "energy_above_that_mixture_meV_per_atom": -10}, "measured": ["Measured on Sr2MnMoO6 ((NH4)3FeF6 type, Fm-3m): density 5.516 g/cm³ (X-ray density).", "Measured on Sr2MnMoO6 (P21/c): volume 12.81 Å³/atom (diffraction)."], "structure": {"cell": {"a": 7.953, "b": 8.069, "c": 7.992, "beta": 90.12}, "sites": [["Sr", "4e", 0, 0.0097, 0.25], ["Sr", "4e", 0, 0.5083, 0.25], ["Mn", "4c", 0.25, 0.25, 0], ["Mo", "4d", 0.25, 0.25, 0.5], ["O", "8f", 0.0141, 0.2224, 0.5423], ["O", "8f", 0.2068, 0.2482, 0.2637], ["O", "8f", 0.2208, 0.4863, 0.5019]], "relaxed_in": "r²SCAN+U (U = 1.7 eV on Mn and 2.7 eV on Mo)", "before_relaxation": {"source": "a calculated one from the Materials Project", "space_group": "P4_2/n", "origin_choice": 2, "cell": {"a": 8.096, "c": 8.162}, "sites": [["Sr", "2a", 0.25, 0.25, 0.25], ["Sr", "2b", 0.25, 0.25, 0.75], ["Sr", "4e", 0.75, 0.25, 0.2373], ["Mn", "4c", 0, 0, 0], ["Mo", "4d", 0, 0, 0.5], ["O", "8g", 0.0195, 0.0225, 0.7372], ["O", "8g", 0.0429, 0.2639, 0.0215], ["O", "8g", 0.0461, 0.764, 0.5182]]}}, "notes_on_the_results": {"notes": ["The crystal's relaxation began in space group P4_2/n with 40 atoms in the primitive cell, and didn't keep that symmetry.", "Through its 12 O, Sr1 shares faces with 5 Sr, 4 Mn and 4 Mo, an edge with 1 Sr, and corners with 10 Sr. Through its 10 O, Sr2 shares faces with 3 Sr, 2 Mn and 2 Mo, edges with 3 Sr, 2 Mn and 2 Mo, and corners with 10 Sr. Through its 6 O, Mn shares faces with 6 Sr, edges with 2 Sr, and corners with 6 Mo. Through its 6 O, Mo shares faces with 6 Sr, edges with 2 Sr, and corners with 6 Mn.", "Another structure of this formula, a measured one (COD 1532956) in space group P2_1/c, lies 3 meV per atom below the crystal, which counts as a tie, and has nearly the same volume.", "Occupations of the d shells' natural orbitals, out of 1 for each spin, with U = 1.7 eV on Mn and 2.7 eV on Mo: Mn, majority 0.99 × 3, 0.98, 0.97 and minority 0.10 × 2, 0.04 × 3; Mo, majority 0.43, 0.42, 0.39, 0.38 × 2 and minority 0.42, 0.41, 0.39, 0.37, 0.36."]}, "run_times": {"relaxation_and_ground_state": ["The learned potential PET-OMat, first guess at the structure, which DFT may not use (40 atoms): 11 s on 4 vCPUs (AMD EPYC).", "r²SCAN+U single point, 19 runs (spin-polarised): from 6 s (40 atoms, 3×3×3 k-mesh) to 2.2 min (80 atoms, 32 k-points, light settings) on 16 vCPUs, summing to 16 min.", "r²SCAN+U relaxation, 4 runs (40 atoms, spin-polarised): from 56 s (96 k-points, 2 steps) to 5.1 min (128 k-points, 7 steps) on 16 vCPUs (Intel Xeon), summing to 8.0 min.", "r²SCAN+U single point with band energies, 3 runs (40 atoms, 128 k-points, spin-polarised): from 3.3 min (bands at 90 k-points) to 6.1 min (bands at 169 k-points) on 16 vCPUs (Intel Xeon), summing to 13 min.", "Together these used 9.7 vCPU-hours."]}}